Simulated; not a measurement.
{"formula": "EuNi2P4", "space_group": "Fddd", "property": "plasma frequency and Fermi velocity", "method": {"name": "r²SCAN", "program": "The DFT code and BoltzTraP2 26.3.1", "known_error": "In our tests on 28 metals, its plasma frequencies missed the measured ones by 13% in the median and were mostly too high, most of all in the magnets Fe and FeSn, at 1.7 and 2.6 times the measured."}, "notes": ["BoltzTraP2 interpolated the bands from 5442 irreducible k-points. The sums over the Fermi surface are at 300 K, without spin–orbit coupling, averaged over magnetic domains. The plasma frequency is Drude's, unscreened. All electrons are taken to have one mean free path λ, which isn't calculated. Correlations that make electrons heavier are left out.", "These are the figures of the magnetic order that is given, and can change much with that order.", "The remaining notes are on the crystal's structure and ground state.", "r²SCAN puts Eu's filled 4f levels too high, which narrows the gap of a compound of divalent Eu or closes it, and its volume can be 5% too small.", "r²SCAN can choose the wrong magnetic order in a metal."], "caution": "The crystal's structure or ground state is in some doubt; see the notes after the results.", "values": {"plasma_frequency_eV": 2.32, "rms_fermi_velocity_1e5_m_per_s": 2.86, "resistivity_times_mean_free_path_1e-16_ohm_m2": 27.7, "lowest_plasma_frequency_eV": 1.9, "highest_plasma_frequency_eV": 2.72, "resistivity_times_mean_free_path_along_best_axis_1e-16_ohm_m2": 20.2, "resistivity_times_mean_free_path_along_worst_axis_1e-16_ohm_m2": 39.5}, "structure": {"origin_choice": 2, "cell": {"a": 5.163, "b": 9.336, "c": 18.961}, "sites": [["Eu", "8a", 0.125, 0.125, 0.125], ["Ni", "16g", 0.125, 0.125, 0.5042], ["P", "32h", 0.064, 0.317, 0.569]], "relaxed_in": "r²SCAN", "starting_structure": "a calculated one from the Open Quantum Materials Database"}, "ground_state": {"method": "r²SCAN", "program": "dft", "energy_above_hull_meV_per_atom": 0, "magnetic_order": "antiferromagnetic", "kind_of_order_is_decided_in_this_method": false}, "notes_on_the_results": {"notes": ["The plasma frequency is 2.72 eV along b, 2.27 along a and 1.90 along c, with a root mean square of 2.32. On their own k-mesh, these sums have 0.41 states per eV and atom at the Fermi level.", "The resistivity times λ is 20.2 × 10⁻¹⁶ Ω m² along b, 30.0 along a and 39.5 along c, with a harmonic mean of 27.7.", "The remaining notes are on the crystal's structure and ground state.", "The magnetic order is undecided, since the lowest states are too close to rank with confidence."]}, "run_times": {"this_property": ["r²SCAN single point with band energies, 37 runs (28 atoms, 192 k-points, spin-polarised): from 1.9 min (bands at 86 k-points) to 4.9 min (bands at 308 k-points) on 16 vCPUs (AMD EPYC), summing to 2.1 h.", "BoltzTraP2, band interpolation and Boltzmann transport, 4 runs (28 atoms, 34 bands): from 5 s (86 irreducible k-points) to 20 s (1,850 irreducible k-points) on 4 vCPUs (AMD EPYC), summing to 38 s.", "BoltzTraP2, band interpolation and Boltzmann transport (28 atoms, 34 bands, 5,442 irreducible k-points): 73 s on 32 vCPUs (Intel Xeon).", "Together these used 34 vCPU-hours."]}}